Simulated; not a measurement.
{"formula": "CsReO4", "space_group": "Pnma", "property": "large polarons", "method": {"name": "r²SCAN, by Fröhlich's model and Feynman's solution of it, from the band masses, the Born charges and the vibrations at Γ", "program": "dft", "known_error": "In our tests on six simple semiconductors and halides, the electrons' coupling lay within 20% of the value that follows from measurements in five (listed by Devreese, arXiv:cond-mat/0004497) and was half of it in CuCl (whose measured phonon we took from memory), and holes, edges of d or f bands and compounds of Pb, Bi or Po weren't tested."}, "notes": ["Spin–orbit coupling is left out. Where an edge is made of the levels of Re, other than s levels, it can change that carrier's mass severalfold, and the other values change with the mass.", "Masses are in electron masses, at the polar phonons' energy from each band edge, and α is the Fröhlich coupling. The model leaves out short-range forces, which can trap a carrier whatever its α.", "Here k is in the reciprocal vectors of the cell that is given.", "The remaining notes are on the crystal's structure and ground state.", "The gap in r²SCAN is typically 20 to 30% too narrow, by our tests."], "caution": "Some of these results are doubtful; see the notes after them.", "structure": {"cell": {"a": 5.719, "b": 6.04, "c": 14.295}, "sites": [["Cs", "4c", 0.0267, 0.25, 0.1286], ["Re", "4c", 0.4543, 0.25, 0.882], ["O", "4c", 0.1266, 0.25, 0.5187], ["O", "4c", 0.1615, 0.25, 0.9136], ["O", "8d", 0.0134, 0.0163, 0.6836]], "relaxed_in": "r²SCAN", "starting_structure": "a calculated one from the Materials Project"}, "values": {"electron_frohlich_coupling": null, "electron_polaron_binding_meV": null, "electron_polaron_mass_m_e": null, "hole_frohlich_coupling": null, "hole_polaron_binding_meV": null, "hole_polaron_mass_m_e": null, "mean_longitudinal_polar_phonon_meV": null}, "ground_state": {"method": "r²SCAN", "program": "dft", "energy_above_hull_meV_per_atom": 0, "magnetic_order": "none"}, "notes_on_the_results": {"notes": ["A polar vibration is so soft that the coupling depends on small errors in the forces. The lowest polar one lies at 24 cm⁻¹, and its kinetic energy is 54% Re, 24% Cs and 22% O. Adding (2.5 meV)² to the square of each vibration's energy changes the coupling by more than our limit of 8%.", "ε∞ is 2.61 and ε₀ is 6.03, and 1/ε∞ − 1/ε₀, as a mean over directions, is 0.217. The longitudinal polar modes that screen most lie between 6 and 120 meV. One mean stands for them only roughly. Of all this, only ε∞ counts as a value.", "Electrons, at Γ: the conductivity mass is 0.19, and α uses ⟨√m⟩² = 3.8. Summed over the polar modes, α is 14.14, and with a mean phonon of 16 meV the length √(ħ/2mω) is 8.0 Å. The polaron is bound by 377 meV, and its mass is 0.37. With the band's anisotropy, the coupling is taken to add to the polaron's mass as α = 3.17 would in a round band. The polaron's binding and mass are unsure, since so strongly coupled a carrier may well trap itself and hop, which a large polaron's model doesn't describe. Another valley at a point near k = (0.43, 0.44, 0.03), 0.08 eV further from the gap, is left out. None of these numbers for the electrons counts as a value, since they rest on that soft vibration, and since in some directions their band turns back short of the energy at which its mass is fitted, which can make the conductivity mass several times too light.", "Holes, at a point near k = (0.32, 0, 0): the conductivity mass is 0.26, and α uses ⟨√m⟩² = 13, over 2 bands. Summed over the polar modes, α is 25.52, and with a mean phonon of 16 meV the length √(ħ/2mω) is 4.4 Å. The polaron is bound by 1130 meV, and its mass is 18. With the band's anisotropy, the coupling is taken to add to the polaron's mass as α = 9.17 would in a round band. The bands' mixing, which is left out, would make the polaron heavier. By direction and band, the masses run from about 2.5 to 170 or more, so one mass stands for them only roughly. The polaron's binding and mass are unsure, since so strongly coupled a carrier may well trap itself and hop, which a large polaron's model doesn't describe. None of these numbers for the holes counts as a value, since they rest on that soft vibration, and since in some directions their band turns back short of the energy at which its mass is fitted, which can make the conductivity mass several times too light, and since in r²SCAN another valley at a point near k = (0, 0.16, 0), or a flat stretch of the band, lies within 0.05 eV of their edge, and the model leaves that out.", "The lowest vibration at Γ, at 20 cm⁻¹, is too near zero to tell whether the crystal would distort."]}, "run_times": {"this_property": ["r²SCAN DFPT Γ-point phonons, permittivity and Born charges with their ground state (24 atoms, 18 k-points, further k-points of its own for the field's response): 97 s on 4 vCPUs (AMD EPYC 9R45).", "r²SCAN single point with band energies, 2 runs (24 atoms, 18 k-points): 19 s (bands at 56 k-points) and 29 s (bands at 98 k-points) on 16 vCPUs (Intel Xeon).", "r²SCAN single point with band energies, 6 runs (24 atoms, 18 k-points): from 16 s (bands at 7 k-points) to 19 s (bands at 10 k-points) on 4 vCPUs (Intel Xeon), summing to 1.8 min.", "Together these used 26 vCPU-minutes."]}}